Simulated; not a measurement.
{"formula": "Ga2SnTe", "space_group": "I-42d", "property": "dielectric response", "method": {"name": "r²SCAN perturbation theory for the field, and r²SCAN+rVV10 finite displacements for the vibrations, at 0 K", "program": "dft", "known_error": "In our tests against measurements, in r²SCAN, electronic permittivities of main-group and closed-shell compounds were typically 4% too high (65 crystals), and static ones under 20 were 4% off (85, mostly measured at room temperature)."}, "notes": ["In our tests on crystals that have gaps under 1.5 eV and no Pb or Bi, the electronic permittivity was up to 40% off.", "The indices and the reflectance, at normal incidence, hold well below the gap and above the vibrations, and the polarisability is by Clausius and Mossotti's relation. A single permittivity is a mean over directions, and the single index and the reflectance follow from the mean electronic permittivity. The principal indices are listed lowest first, and the birefringence is their spread.", "Tensors have x along a and y in the plane of a and b, and a Born tensor is that of the atom at its site's listed position, with a row for each direction of the field.", "The listed frequencies are harmonic, at Γ and transverse, with each degenerate set given once. Stability away from Γ wasn't calculated.", "The static permittivity is for a cell that keeps its shape, so it leaves out any part from a piezoelectric strain.", "The remaining notes are on the crystal's structure and ground state.", "The ground state's two gaps alone don't show whether spin–orbit coupling has inverted the bands.", "With spin–orbit coupling a gap in r²SCAN+rVV10 is usually too narrow, unless the bands are inverted, so it needn't be nearer the real one than the gap without."], "caution": "Some of these results are doubtful; see the notes after them.", "values": {"static_permittivity": 18.7, "electronic_permittivity": 16.2, "ionic_permittivity": 2.47, "refractive_index": 4.03, "principal_refractive_indices": [3.999, 3.999, 4.093], "birefringence": 0.094, "reflectance_below_the_gap": 0.363, "electronic_polarisability_Å3_per_formula_unit": 23.5, "static_permittivity_tensor": [[18.3, 0, 0], [0, 18.3, 0], [0, 0, 19.6]], "electronic_permittivity_tensor": [[16.0, 0, 0], [0, 16.0, 0], [0, 0, 16.8]], "born_charges_e": [{"site": "Ga", "mean": 1.66, "tensor": [[1.67, 0, 0], [0, 1.71, -0.51], [0, -0.37, 1.6]]}, {"site": "Sn", "mean": -0.37, "tensor": [[-0.46, -0.15, 0], [0.15, -0.46, 0], [0, 0, -0.17]]}, {"site": "Te", "mean": -2.96, "tensor": [[-2.92, 0.18, 0], [-0.18, -2.92, 0], [0, 0, -3.03]]}], "infrared_active_frequencies_cm-1": [48, 69, 73, 123, 154, 160, 202, 236, 246], "permittivity_that_each_adds": [0.0, 0.0, 0.21, 0.39, 0.69, 0.65, 0.37, 0.1, 0.05], "other_optical_frequencies_cm-1": [74, 130, 159, 169, 201, 210], "highest_polar_longitudinal_frequency_cm-1": 247}, "structure": {"cell": {"a": 6.16, "c": 12.425}, "sites": [["Ga", "8d", 0.2319, 0.25, 0.125], ["Sn", "4a", 0, 0, 0], ["Te", "4b", 0, 0, 0.5]], "relaxed_in": "r²SCAN+rVV10", "starting_structure": "a calculated one from the Alexandria database"}, "ground_state": {"method": "r²SCAN+rVV10", "program": "dft", "energy_above_hull_meV_per_atom": 41, "magnetic_order": "none"}, "notes_on_the_results": {"notes": ["The least direct gap is only 0.38 eV in r²SCAN, whose gaps are usually too narrow, so the electronic permittivity and the figures that follow from it may be too large. In our tests r²SCAN's ε∞ was 7% above measurement in GaAs, but 29% in Cu₂O, whose band edge has d states.", "Of the 2.47 that the ions add to the mean permittivity, 0.69 comes from the vibration at 154 cm⁻¹ (kinetic energy 61% Ga and 38% Te), 0.65 from that at 160 cm⁻¹ (51% Te and 47% Ga) and 0.39 from that at 123 cm⁻¹ (63% Te and 34% Sn). The lowest vibration that adds 0.1 or more is at 73 cm⁻¹ (38% Ga, 34% Sn and 29% Te), and adds 0.21. The polar vibrations' mean frequency, weighted by what each adds and taken over inverse squares, is 137 cm⁻¹.", "The lowest optical vibration's kinetic energy is 45% Ga, 28% Te and 27% Sn, and the highest one's 65% Ga and 35% Sn.", "Spin–orbit coupling may invert the bands, and these values, which leave it out, could then be far off.", "The remaining notes are on the crystal's structure and ground state.", "In r²SCAN+rVV10, a gap as narrow as this crystal's is often half the real one, or less."]}, "run_times": {"this_property": ["r²SCAN+rVV10 finite-difference Γ-point phonons with their ground state (8 atoms, 144 k-points): 2.1 min on 4 vCPUs (Intel Xeon 6975P-C).", "r²SCAN DFPT permittivity and Born charges with their ground state (8 atoms, 144 k-points, further k-points of its own for the field's response): 2.6 min on 4 vCPUs (AMD EPYC 9R45).", "Together these used 19 vCPU-minutes."]}}